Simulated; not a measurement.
{"property": "binding energies and charge levels of a defect pair", "host": "4H-SiC", "formula": "SiC", "space_group": "P6_3mc", "defect": "B on a site of Si next to S on a site of C", "symbol": "B_Si–S_C", "method": "The defects' values and the gaps are calculated by DFT, and not measured. The main ones are the hybrid HSE06's, with r²SCAN's beside them where those were obtained. The program is the DFT code, a plane-wave PAW code, at 420 eV, with one mean-value k-point in each supercell. In every functional the cell is held at r²SCAN's lattice, and the host's sites and the distances between them are r²SCAN's. At each charge r²SCAN relaxed many starts in the small cell (sites, bonds made or broken, spins and random moves), and the best of those in the main cell. HSE06 then relaxed the best few at the charges that might be stable, with further starts where a carrier might settle on one atom. In the main cell the lowest states' energies add r²SCAN's change from that k-point to a 2×2×2 mesh. Charged cells have Kumagai and Oba's correction (Phys. Rev. B 89, 195205), by our own code, with the static permittivity. Band edges are the perfect crystal's in the same functional, a hybrid's from a coarse mesh plus r²SCAN's change to a fine one, and they aren't shifted to the measured gap. As a check of the size, r²SCAN's lowest structures were relaxed again in the large cell. There is no spin–orbit coupling, dispersion term or vibrational energy. Each run's spin is collinear and fixed. Open shells with no net spin were tried only on dangling bonds in a covalent crystal, or where some moments had turned over by themselves. Holes on separate anions were mostly tried only with parallel spins, so their net spin is undecided.", "known_error": "Against 60 measured levels of pairs, most of them in Si and none a deep one in an oxide, this method's HSE06 missed by 0.09 eV on average and by at most 0.42, so close levels or spins may be in the wrong order, and 14 of the 60 came out metastable or at or beyond a band's edge. Against 18 measured binding energies HSE06 missed by 0.21 eV on average and by at most 0.74, nearly always binding too strongly. Other functionals' values weren't checked against measurements. Levels in wide-gap oxides and nitrides are probably less sure, since they move with the share of exact exchange. The large cell moved about 95% of r²SCAN's levels and bindings by 0.09 eV or less, though it tends to move a layered host's further. Searching 61 defects again, with three times the random moves, found a lower state in HSE06 for 5 of them, by 0.2 to 0.5 eV, and at 7 of 183 stable charges.", "definitions": "The two parts are nearest neighbours of their kinds of site, and an interstitial lies beside its partner or on an atom beside it. A binding energy is the separate parts' energy less the pair's, so it's positive where they attract. At a fixed charge the parts share it in the cheapest way that their counted states allow, which may leave a hole (h⁺) or an electron (e⁻) to the crystal. At a given Fermi level each has its own stable charge, and electrons come and go at that level. A neutral defect is the lowest of its neutral state and its charged ones with their carriers given to the crystal, at the band's edge or self-trapped. Each charge has the lowest sites, shape and spin that were found for it, so a level may join states on unlike sites. Levels are thermodynamic. Stable charges, structures and unlabelled values are HSE06's. A level at or just beyond an edge is of a localised state, and may lie inside the real gap, above all where HSE06's is too narrow. Another functional's values are for the same charges, from its own valence band, and may lie outside its own gap. They're left out where no such state was obtained in it, or its lowest isn't counted. A state isn't counted if a carrier has over 30% of its weight spread on the far half of the atoms, so shallow, hydrogen-like levels are missing, and such a donor or acceptor shows as charged across the gap. Nor is one in which the host breaks down at an extreme charge, by joining its anions with more holes than the parts bring or by further atoms leaving their sites, though most that have a milder charge's shape do count, as do most pairs with v_O at +2. Such states weren't searched in full. A state's energy is its cell's less the perfect cell's, with its electrons exchanged at the valence band's top and no reservoir for its atoms. Its nearest atoms are in Å from its middle. An atom's moment is the spin in its share of the cell, which can be a neighbour's dangling bond's. A small v is a vacancy.", "notes_with_values_in_HSE06_unless_they_name_another_method": [], "band_gap_eV": {"HSE06": 3.14, "r2SCAN": 2.6}, "binding_energies": {"at_fixed_charge": [{"reaction": "B_Si(-1) + S_C(+2) → B_Si–S_C(+1)", "binding_eV": {"HSE06": 2.2, "r2SCAN": 2.19, "r2SCAN_in_the_large_cell": 2.14}}, {"reaction": "B_Si(-1) + S_C(+1) → B_Si–S_C(0)", "binding_eV": {"HSE06": 1.72, "r2SCAN": 1.7, "r2SCAN_in_the_large_cell": 1.7}}], "by_fermi_level_in_HSE06": [{"fermi_level": "the valence band's top", "reaction": "B_Si(0) + S_C(+2) + e⁻ → B_Si–S_C(+1)", "binding_eV": {"HSE06": 1.91}}, {"fermi_level": "mid-gap", "reaction": "B_Si(-1) + S_C(+2) → B_Si–S_C(+1)", "binding_eV": {"HSE06": 2.2}}, {"fermi_level": "the conduction band's bottom", "reaction": "B_Si(-1) + S_C(0) → B_Si–S_C(0) + e⁻", "binding_eV": {"HSE06": 1.35}}], "between_neutral_defects_in_HSE06": {"binding_eV": {"HSE06": 4.19}, "with_their_carriers_in_the_crystal": []}, "further_apart_in_r2SCAN": {"charge": 1, "about": "Some pairings beyond nearest neighbours, on the nearest pair's kinds of site, each relaxed once at its spin, with no search. A negative energy means that it's bound more strongly.", "pairings": [{"sites_apart_Å": 3.61, "energy_above_the_nearest_pair_eV": {"r2SCAN": 1.41}}]}}, "stable_charges_in_HSE06": [1, 0], "charge_transition_levels": [{"transition": "(+1/0)", "above_valence_band_eV": {"HSE06": 3.06, "r2SCAN": 2.56, "r2SCAN_in_the_large_cell": 2.51}, "below_conduction_band_in_HSE06_eV": 0.08}], "parts_alone": {"B_Si": {"stable_charges_in_HSE06": [0, -1], "charge_transition_levels": [{"transition": "(0/-1)", "above_valence_band_eV": {"HSE06": 0.29}, "below_conduction_band_in_HSE06_eV": 2.85}], "levels_at_or_just_beyond_an_edge_in_HSE06": [{"transition": "(+1/0)", "above_valence_band_eV": {"HSE06": -0.08}, "below_conduction_band_in_HSE06_eV": 3.22}]}, "S_C": {"stable_charges_in_HSE06": [2, 1, 0], "charge_transition_levels": [{"transition": "(+2/+1)", "above_valence_band_eV": {"HSE06": 2.57, "r2SCAN": 2.08, "r2SCAN_in_the_large_cell": 2.08}, "below_conduction_band_in_HSE06_eV": 0.57}, {"transition": "(+1/0)", "above_valence_band_eV": {"HSE06": 2.77, "r2SCAN": 2.35, "r2SCAN_in_the_large_cell": 2.34}, "below_conduction_band_in_HSE06_eV": 0.37}]}}, "states": [{"method": "HSE06, with r²SCAN's change to the finer mesh in its energy", "charge": 1, "stable_for_fermi_levels_eV": [0.0, 3.06], "net_spin_μB": 0, "structure": "One B lies 0.32 Å from a 4-fold site of Si, with 3 C at 1.68 to 1.69 Å and 1 S at 2.07 Å. One S lies on a 4-fold site of C, with 1 B at 2.07 Å and 3 Si at 2.18 to 2.19 Å. Those two atoms are 2.07 Å apart.", "energy_eV": {"HSE06": -171.333}, "of_which_Kumagai_Oba_correction_eV": 0.172, "nearest_atoms": ["B 0.84 -0.49 0.35", "S -0.84 0.49 -0.35", "C 2.05 0.47 -0.34", "C 0.62 -2.01 -0.34", "C 0.62 -0.36 2.02", "Si -0.96 2.56 0.32", "Si -2.69 -0.45 0.32", "Si -0.95 0.55 -2.54"], "next_state_found": {"method": "HSE06, with r²SCAN's change to the finer mesh in its energy", "higher_by_eV": {"HSE06": 0.03}, "net_spin_μB": 0, "structure": "One B lies 0.31 Å from a 4-fold site of Si, with 3 C at 1.69 to 1.70 Å and 1 S at 2.07 Å. One S lies on a 4-fold site of C, with 1 B at 2.07 Å and 3 Si at 2.18 to 2.19 Å. Those two atoms are 2.07 Å apart."}}, {"method": "HSE06, with r²SCAN's change to the finer mesh in its energy", "charge": 0, "stable_for_fermi_levels_eV": [3.06, 3.14], "net_spin_μB": 1, "structure": "One S lies on a 4-fold site of C, with 1 B at 2.08 Å and 3 Si at 2.17 to 2.27 Å. One B lies 0.30 Å from a 4-fold site of Si, with 3 C at 1.69 Å and 1 S at 2.08 Å. Those two atoms are 2.08 Å apart. Its largest moments, in μB, are 0.17 on Si.", "energy_eV": {"HSE06": -168.275}, "of_which_Kumagai_Oba_correction_eV": 0, "nearest_atoms": ["S 0.02 -0.01 1.04", "B -0.02 0.01 -1.04", "C 1.42 -0.82 -1.37", "C -1.45 -0.82 -1.37", "C -0.02 1.67 -1.37", "Si -1.74 -0.99 1.86", "Si -0.02 2.01 1.86", "Si 1.83 -1.06 1.91"], "next_state_found": {"method": "HSE06, with r²SCAN's change to the finer mesh in its energy", "higher_by_eV": {"HSE06": 0.05}, "net_spin_μB": 1, "structure": "One B lies 0.33 Å from a 4-fold site of Si, with 3 C at 1.68 to 1.70 Å and 1 S at 2.08 Å. One S lies on a 4-fold site of C, with 1 B at 2.08 Å and 3 Si at 2.19 to 2.21 Å. Those two atoms are 2.08 Å apart. No atom near it has a moment of 0.1 μB."}}, {"method": "HSE06, with r²SCAN's change to the finer mesh in its energy", "charge": -1, "stable_for_fermi_levels_eV": null, "net_spin_μB": 0, "structure": "One S lies on a 4-fold site of C, with 1 B at 2.04 Å and 3 Si at 2.15 to 2.51 Å. One B lies on a 4-fold site of Si, with 3 C at 1.70 Å and 1 S at 2.04 Å. Those two atoms are 2.04 Å apart. Of the host's other atoms, these have drawn together: Si–Si from 3.08 to 2.54 Å, Si–Si from 3.08 to 2.55 Å and Si–Si from 3.08 to 2.52 Å.", "energy_eV": {"HSE06": -165.076}, "of_which_Kumagai_Oba_correction_eV": 0.126}], "search": {"charges_tried": [-3, -2, -1, 0, 1, 2, 3], "r2SCAN_relaxations_in_the_small_cell": 381, "r2SCAN_relaxations_in_the_main_cell": 26, "HSE06_relaxations": 11}, "host_crystal": {"lattice": "relaxed in r²SCAN", "primitive_cell_Å": ["3.0775 0.0000 0.0000", "-1.5388 2.6652 0.0000", "0.0000 0.0000 10.0765"], "atoms_Å": ["Si 0.0000 0.0000 10.0762", "Si 0.0000 0.0000 5.0380", "Si 0.0000 1.7768 2.5194", "Si 1.5388 0.8884 7.5577", "C 0.0000 0.0000 1.8885", "C 0.0000 0.0000 6.9268", "C 0.0000 1.7768 4.4143", "C 1.5388 0.8884 9.4526"], "static_permittivity_in_r2SCAN_xx_yy_zz": [9.7, 9.7, 10.4], "supercells": {"small": {"atoms": 96, "nearest_image_Å": 10.7}, "main": {"atoms": 160, "nearest_image_Å": 12.3, "matrix": [[0, 4, 0], [2, -1, -1], [-5, -2, 0]], "k_point": [0.188, 0.145, 0.25]}, "large": {"atoms": 320, "nearest_image_Å": 15.9}}}, "run_times": ["search of many r²SCAN relaxations, four at a time, in the small cell, 11 runs (96 atoms): 506 to 1,307 s each on 16 vCPUs (AMD EPYC, Intel Xeon).", "r²SCAN relaxation, in the main cell, 28 runs: 28 to 184 s each on 8 vCPUs (AMD EPYC, Intel Xeon).", "HSE06 band edges, in the primitive cell (8 atoms): 8 s on 32 vCPUs (AMD EPYC).", "r²SCAN band edges, in the primitive cell, 2 runs (8 atoms): 6 to 10 s each on 32 vCPUs (AMD EPYC).", "HSE06 relaxation, in the main cell, 12 runs: 5 to 11 s each on one H100.", "r²SCAN single point, in the main cell on 2×2×2 k-points, 22 runs: 27 to 90 s each on 16 vCPUs (AMD EPYC, Intel Xeon).", "r²SCAN single point, in the main cell, 8 runs: 19 to 53 s each on 8 vCPUs (AMD EPYC, Intel Xeon).", "r²SCAN relaxation, in the large cell: 31 s on 32 vCPUs (AMD EPYC).", "r²SCAN relaxation, in the large cell, 3 runs: 5 to 6 s each on one H100."]}